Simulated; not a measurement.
{"material": "amorphous Al₅₃B₄₇ oxide", "family": "silicate glasses and oxynitrides", "design": {"base": "Al", "second": "B", "second_percent": 47, "third": null, "third_percent": 0, "fourth": null, "fourth_percent": 0, "nitrogen": 0}, "nominal_atomic_percent": {"Al": 21.2, "B": 18.8, "O": 60.0}, "method": "The learned potential PET-MAD-S 1.6 cooled 6 melts of about 100 atoms (starting temperature 3300 to 3500 K) at 91 to 96 K/ps, with its pressure corrected to DFT's, to 45% of their starting temperature, and then to 300 K in a few ps. r²SCAN+rVV10 then relaxed each glass's atoms and volume at 0 K. Springs kept the hot anions from pairing. So fast a quench leaves more disorder than a real glass has, and the composition may really crystallise or unmix. VASP then calculated the cells in r²SCAN+rVV10 at one k-point, without spin. A cell counts as relaxed if no force is over 0.15 eV/Å. A learned potential proposes how the ions follow a strain or a field, and directions in which it slides are pinned. That can leave one cell's modulus a fifth too high. The moduli are Voigt's averages, an upper bound. Neighbours are counted within 1.32 times the cation's usual distance to its three nearest anions, and their means are over the cations. The mean bond length averages each kind of bond's median. The formation energy is from the elements' crystals and molecules, whose runs had their own cutoff and k-meshes, with no correction. The electrons' responses are plain r²SCAN's. The spectrum is of independent electrons on a finer mesh, with the empty bands raised by HSE06's shift. Tauc's line is fitted where α is 30,000 to 200,000 per cm, and no gap is given where it ends well below the cells' lowest transitions. The index is at 633 nm, from ε∞ in a finite field, with that spectrum's dispersion.", "check_against_measurements": {"summary": "Against measurements on dense films and bulk glasses of oxides and oxynitrides, this method's mean error, and its root-mean-square error in a change, were: density 1% low and 5% (45 cases); Young's modulus 18% low and 21% (29 cases); index 1% high and 3% (34 cases); dielectric constant κ 3% low and 37% (76 cases); Tauc gap 13% low and 23% (31 cases, and 1 with no value). Over amorphous materials of all sorts, they were 1% high and 2% for 50 bond lengths, and 1% high and 13% for 53 coordination numbers. No formation energy or thermal conductivity was compared.", "properties": {"density": {"bar": "met", "least_change_taken_as_resolved": "12%"}, "Young's modulus": {"bar": "missed, with an error in a change of 21% (23% among films), against a bar of 11% and 64% for predicting no change", "least_change_taken_as_resolved": "26%"}, "refractive index": {"bar": "missed, with an error in a change of 4.1% among films, against a bar of 3.5% and 19% for predicting no change", "least_change_taken_as_resolved": "7%"}, "dielectric constant κ": {"bar": "missed, with an error in a change of 37% (45% among films), against a bar of 15% and 90% for predicting no change", "least_change_taken_as_resolved": "57%"}, "Tauc gap": {"bar": "missed, with an error in a change of 23%, against a bar of 9% and 39% for predicting no change", "least_change_taken_as_resolved": "26%"}, "mean bond length": {"bar": "missed, with an error in a change of 2.7% among films, against a bar of 2% and 22% for predicting no change", "least_change_taken_as_resolved": "4%"}, "mean coordination number": {"bar": "missed, with an error in a change of 13% (15% among films), against a bar of 10% and 69% for predicting no change", "least_change_taken_as_resolved": "17%"}}}, "density_g_per_cm3": {"mean": 2.643, "standard_error": 0.036, "cells": 6}, "youngs_modulus_gpa": {"mean": 98.194, "standard_error": 4.157, "cells": 6}, "refractive_index": {"mean": 1.589, "standard_error": 0.005, "cells": 4}, "static_dielectric_constant": {"mean": 6.076, "standard_error": 0.148, "cells": 4}, "tauc_gap_ev": {"mean": 6.715, "standard_error": 0.034, "cells": 4}, "mean_coordination": {"mean": 3.925, "standard_error": 0.027, "cells": 6}, "mean_bond_length_angstrom": {"mean": 1.661, "standard_error": 0.005, "cells": 6}, "formation_energy_ev_per_atom": {"mean": -2.88, "standard_error": 0.004, "cells": 6}, "reuss_lower_bound_on_youngs_modulus_gpa": 85.629, "neighbours": {"Al": {"O": {"number": 4.709, "median_distance_angstrom": 1.824}}, "B": {"O": {"number": 3.044, "median_distance_angstrom": 1.378}}, "O": {"Al": {"number": 1.661, "median_distance_angstrom": 1.824}, "B": {"number": 0.956, "median_distance_angstrom": 1.378}}}, "spectrum": {"note": "Near and below the gap it includes the defect states that so fast a quench leaves.", "photon_energy_ev": [5.7, 6.2, 6.7, 7.2, 7.7, 8.2, 8.7, 9.2, 9.7], "epsilon_2": [0.002, 0.005, 0.04, 0.093, 0.207, 0.411, 0.675, 1.07, 1.54]}, "notes_on_the_results": {"remarks": ["HSE06's highest filled and lowest empty levels at Γ, which may be a defect's, lie 5.84, 5.72, 5.60, 5.96 eV apart in the cells. It puts the six levels on each side of the gap 1.17 eV further apart, on average, than r²SCAN does.", "Tauc's line is fitted to the cells' mean r²SCAN spectrum of independent electrons, raised by that much, where α is 30,000 to 200,000 cm⁻¹. α first reaches 10,000 cm⁻¹ at 6.95 eV and 100,000 cm⁻¹ at 8.35 eV.", "The cells' own indices are 1.598, 1.574, 1.596, 1.588, and those cells' mean density is 2.610 g/cm³."]}, "run_times": ["melt and quench on the learned potential PET-MAD-S 1.6 (with VASP's single points, to correct its pressure), 5 runs (100 atoms): 6,169 to 6,778 s each on 4 vCPUs (AMD EPYC).", "r²SCAN+rVV10 relaxation in VASP, 6 runs (100 atoms): 198 to 457 s each on 16 vCPUs (AMD EPYC, Intel Xeon).", "r²SCAN response to a field in VASP, 4 runs (100 atoms): 452 to 1,202 s each on 16 vCPUs (AMD EPYC, Intel Xeon).", "r²SCAN+rVV10 force constants in VASP, 4 runs (100 atoms): 492 to 519 s each on 16 vCPUs (AMD EPYC).", "r²SCAN+rVV10 elastic constants in VASP, 6 runs (100 atoms): 576 to 943 s each on 16 vCPUs (AMD EPYC, Intel Xeon).", "HSE06 levels in VASP, 4 runs (100 atoms): 79 to 107 s each on 16 vCPUs (AMD EPYC, Intel Xeon).", "r²SCAN optical spectrum in VASP, 4 runs (100 atoms): 227 to 477 s each on 16 vCPUs (AMD EPYC, Intel Xeon).", "melt and quench on the learned potential PET-MAD-S 1.6 (100 atoms): 5,126 s on 4 vCPUs (Intel Xeon)."]}